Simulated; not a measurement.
{"film": "Co", "face": "Co(0001)", "precursor": "CoCp2", "co_reactants": ["O3"], "abbreviations": {"CpH": "cyclopentadiene, C5H6", "Cp": "cyclopentadienyl, C5H5"}, "about": "A calculated cycle of thermal atomic layer deposition (ALD), in growth on one face of the film itself, so it says nothing of nucleation on another material. Its values are calculated, and use a measurement only where they say so. The precursor and the process may never have been tried, and volatility wasn't calculated. * marks an adsorbed species, (g) a gas and (s) a solid. Formulas show which atoms are joined, and no multiple bonds.", "caveat": "In rev-vdW-DF2's tests of this slab with Cl, CO and an adatom, a finer k-mesh than the energies' moved an energy of adsorption by up to 0.02 eV (1.2%), a wider cell (where the site was the same) by 0.01 eV (0.7%), and more held layers by 0.02 eV (0.9%), where the percentages are of those energies' mean size. r²SCAN+rVV10 makes the clean slab a stronger magnet than rev-vdW-DF2 does (1.80 μB an atom against 1.67), and can stand apart on it: counted from CH₄ and H₂, it puts a C atom 0.67 eV higher, against at most 0.13 on the pure metals without spin.", "series": ["Thermal ALD on Co(0001) with O3, in which the metal's precursor changes", "Thermal ALD on Co(0001) from CoCp2, in which the co-reactant changes", "Thermal ALD from CoCp2 and O3, in which the film or its face changes"], "conditions": "CoCp2 at 10 Pa for 2 s, then O3 at 100 Pa for 10 s, each followed by 5 s in vacuum.", "method": {"slab": "The slab was cut from the crystal at rev-vdW-DF2's lattice (a = 2.478, c = 4.003 Å), and is 6.0 Å thick, with its lowest 50% of atoms held. It's a magnet in rev-vdW-DF2, with up to 1.7 μB on an atom, and the learned potentials that proposed its structures take no spin.", "dft": "Plane-wave PAW DFT in our DFT code. Each adsorbed fragment and each step was calculated alone on a slab about 11 to 14 Å wide. Learned potentials proposed poses and paths, and rev-vdW-DF2 gave the structures and the adsorbates' harmonic vibrations. r²SCAN+rVV10, optB88-vdW and RPBE are single points on those. optB88-vdW is close kin to rev-vdW-DF2, so their agreement shows little. RPBE has no dispersion, and can leave a molecule unbound on those structures, which acts as a false barrier to its landing, so its kinetics means little for bulky precursors.", "network": "The steps were listed by rule: the loss of each ligand, the scissions of small fragments, chosen transfers of H and of ligands, and the ways to volatile products. A step outside that list may be faster. A metal complex or silane that any of our cycles doses is taken only in the pose in which it lands, even where a step makes it on the face. Some have a form that is lower by 0.2 to about 2 eV, so such a step can be far too slow. A larger ligand breaks down only by the one or two routes that a rough search with the learned potential PET-MAD found easiest, and takes H in one order. That choice matters: for one Ru precursor, adding other cycles' carbon fragments cut the growth 7 to 600 times, and the precursor's own deposition thousands of times.", "rates": "Harmonic transition-state theory, on the adsorbates' own modes less a saddle's lowest, with those under 50 cm⁻¹ raised to that, and ideal gases with their full entropy. There's no tunnelling, and equivalent paths count once. Diffusion and a molecule's landing in its adsorbed state are assumed to have no barrier. An atom joins or leaves a solid, with no barrier, as a bare adatom. On a flat face a lone one usually lies well above the solid, so the last ligand may leave more easily at a real step or island. A metal atom can also do so with one of the face's O, as at a kink, and in a further run with one halogen. Either can give etching, which may or may not be real. Where DFT's layers of a compound film's own elements, or of Al or Zn, gather into islands, atoms also pass straight between those and the solids, which can speed etching as well as growth, though a step's values are a lone adatom's. Other atoms first have to leave theirs.", "simulation": "Our own mean-field rate equations, with 15 sites a nm² and nothing fitted to measurements, ran from the clean face for up to 100 cycles. Residues can go on building up for thousands, so even a growth that isn't marked as still changing may later fall, or stop. By-products never return, one with a metal, Si or B but no C or H leaves no faster than its vapour pressure in that functional allows (where it isn't also a reactant, and the calculated solids and 100 Pa of O2 can make it up; RPBE's is often many powers of ten above the others', and can give false etching), and the face keeps its structure. In a cycle, residues stay on top and block the face, and a solid that their chemical potentials favour is only noted. The precursor was also run by itself, on the steps that all its cycles on this face share, and once more with its metal's carbides, nitrides, oxides and phosphides free to grow and one atomic layer of the film within reach. Any carbon of its own can also become graphite, with no barrier, in a third such run, and in no other. In those three its own O, and its N except on a nitride, are crowded as its other fragments are. No other solid has a surface of its own, so the model can miss the growth of an oxide that ends a real window. The cycles ended sooner only where they repeated exactly, or were very slow to integrate. Any others are marked as still changing if their deposit varied by over 5% plus 0.005 atoms a nm² in the last 30, unless they swing. A swing's mean can depend on the time steps. Bare foreign adatoms that are under 1e-20 a site name no solid, unless the face also holds islands of them, or bare carbon chains.", "crowding": "A fragment's binding weakens as in DFT's layers of it, or of one with the same two or more atoms other than H, and steeply beyond the densest, which a small cell can make too sharp for a large ligand. Any other, and NH3, is raised by the layer's spreading pressure times its van der Waals footprint, and if it's volatile by at most its binding. Any attraction in DFT's layers is left out, unless single atoms gather into islands. A gas with a calculated vapour pressure counts as volatile above 1e-4 Pa, a sharp switch that can itself start or stop the growth. Only this cycle's own layers lend their curves, so another cycle on this face may crowd the same fragment differently. A molecule that may lie on top of the layer takes almost no room, so one that evaporates slowly can pile up past a layer. A metal complex's saddle is raised as its reactants are, and any other by the mean of its two sides. There are no hydrogen bonds between unlike species, so NH3 and H2O are hindered too much. In 5678 of our rev-vdW-DF2 calculations of a fragment or a saddle in a layer of another, made after this rule was chosen, the mean rise was 0.52 eV, and 0.80 eV by this rule, whose mean error was 0.50 eV (77% of the rises' mean size). 40% of those layers were of O, CO, Cl or F, and 75% on pure metals. A full layer can jam, since a step's products need their whole size in it, which can give a false lack of growth. Growth can be very sensitive to those sizes: making one residue 7% smaller cut one cycle's a hundredfold, and giving fragments that differ only in H their own sizes, in place of one, moved some onsets by over 200 K, in several functionals alike. The model also assumes that H crowds only H, that bare metal atoms crowd only each other, that a co-reactant's own O, N, halogen, Si, B, Al or Zn species crowd only each other (but for O beside a halide or oxide precursor), and that all the rest crowd each other. In DFT's layers those groups do crowd each other. The assumption stands in for a real layer's defects and for reactions on top of it, so the groups' amounts can add up to more than a real face holds. One further run has a single group. Where a layer was calculated in two cells, and its lone fragment binds more strongly in the wider one than in the narrower, that gain is left out, as is any smaller repulsion."}, "checks_against_measurements": ["This model missed our pass mark against published processes (70% of each outcome right, and temperatures within 50 K, better than guessing their median and 75% in order). So did an earlier version, whose cases guided its changes. It ran at its own doses, on flat faces, and is fitted to no case, but wasn't built blind to any. Growth counted, self-limited or not, at any temperature that the paper tried, unless one foreign solid stayed favoured. The figures are rev-vdW-DF2's. Its new cases are too few for a pass. Of 6 processes that grew the metal, it grew it in 3, but all of those are just old cases with one more dose. In 6 that grew an oxide or a nitride, it grew no metal, but nothing else either. For 7 precursors, its temperatures of decomposition were a mean 219 K from the published ones (42% of the absolute temperature; +162 K with its sign), or 120 K (23%; +40 K) if their carbon can become graphite, against 85 K for guessing their median. Many of the published ones are only upper bounds, and one is disputed. On the old cases, which are no test of the changes, it grew the metal in 19 of the 24 that did (RPBE in 4, and rev-vdW-DF2 in 2 if every adsorbate crowds every other), and wrongly in 3 of the 11 that didn't. It was off by 78 K (16%; +58 K) in 18 lowest reported temperatures of growth, against 47 K for guessing, and by 267 K (50%; +255 K) in 8 of decomposition, or 126 K (24%; +37 K) with graphite, against 86 K. Temperatures outside 50 to 650 °C count as those ends, and without graphite 9 of the 15 precursors didn't decompose below 650 °C. Most of the processes that grew the metal burn the ligands of Ru, Rh or Ir, and none confirms the model's growth from a chloride, or of a silicide or an aluminide.", "The model also missed our pass mark on published processes for Co, Cu, Ni, Pt, W and four nitrides, with no silicide or aluminide among them. They were listed beforehand, but the model was then changed after runs on closely related cycles, and a few weren't calculated. In rev-vdW-DF2 it grew the metal in 13 of 15 that did (7 if every adsorbate crowds every other, and 4 in RPBE), though two of those were only a Cu precursor's own decomposition. The count stayed at 13 until more of nitrogen's steps were added, which made it 14, but that came after these results had been seen, so the gain is no test. It grew the metal in just 2 of 12 more that had been set aside as poorer tests. It grew a conducting nitride in 2 of 10 that did, and only from 450 °C. Of 28 that gave an oxide, another nitride or nothing, it wrongly grew the conductor in 11 (4 with that crowding), and nothing in 14. With O₂ or O₃ as the only co-reactant, all 12 processes of Co, Cu, Ni and W really gave oxides, but it gave the metal in 7. It was off by a mean 122 K (23% of the absolute temperature; +89 K with its sign) in 11 lowest reported temperatures of growth, most of all on the nitrides, against 79 K for guessing their median. In 11 temperatures of decomposition, many only bounds and none on Cu or Ni, it was off by 264 K (51%; +264 K), or 135 K (26%; +84 K) with graphite, against 66 K. Those figures count as 650 °C the 2 that didn't grow below that, and the 7 that didn't decompose (1 with graphite).", "Against the tabulated enthalpies of 26 whole reactions of 12 precursors (halides, carbonyls and RuO₄), for each molecule of precursor, the mean absolute error was 1.57 eV (47% of the mean size) in rev-vdW-DF2, 1.59 (47%) in r²SCAN+rVV10, 1.94 (57%) in optB88-vdW and 1.76 (52%) in RPBE. Every one was too far uphill in every method, so the methods' spread doesn't show this error. VASP repeated three of them in all but RPBE, and was a further 0.05 to 0.36 eV uphill (2% to 13% of the error). In rev-vdW-DF2, 93 differences between them of over 0.3 eV (5.1 on average) were 15% off, and 95% had the right sign. So rev-vdW-DF2 missed our pass mark (0.5 eV and 15%). For 3 that burn two precursors' ligands, the mean absolute error was 5.53 eV (8.9% of the mean size) in rev-vdW-DF2, 4.46 (7.1%) in r²SCAN+rVV10, 5.67 (9.1%) in optB88-vdW and 4.88 (7.8%) in RPBE. So rev-vdW-DF2 missed our pass mark (the same).", "Against 15 barriers of small molecules on Ru, Rh, Ir and NiAl, derived from measurements (three are those of functionals that match molecular beams, one of them RPBE), the mean absolute error was 0.41 eV (46% of the mean size) in rev-vdW-DF2, 0.50 (55%) in r²SCAN+rVV10, 0.35 (39%) in optB88-vdW and 0.16 (18%) in RPBE. On average rev-vdW-DF2 put the 7 from the gas 0.56 eV (77%) too low, the 5 splittings on the surface 0.29 eV (31%) too low and the 3 recombinations 0.28 eV (22%) too high. In rev-vdW-DF2, 29 differences between them of over 0.2 eV (0.87 on average) were 58% off, and 86% had the right sign. So rev-vdW-DF2 missed our pass mark (0.2 eV and 25%, with differences under 50% off and 85% right in sign). RPBE met it. Trends between faces are barely tested. No measured case had a halogen, a precursor or a large ligand, or was on Mo or a silicide.", "Against 9 binding energies of H, O and small molecules on Ru, Rh and Ir, derived from measurements, the mean absolute error was 0.33 eV (29% of the mean size) in rev-vdW-DF2, 0.49 (43%) in r²SCAN+rVV10, 0.33 (29%) in optB88-vdW and 0.29 (25%) in RPBE. In rev-vdW-DF2, all of them were too strong. RPBE's error is mostly that of NH₃ and two alkanes, which it binds too weakly or not at all. In rev-vdW-DF2, 7 differences between them of over 0.2 eV (0.61 on average) were 25% off, and 100% had the right sign. So rev-vdW-DF2 missed our pass mark (0.2 eV and 25%, with differences under 50% off and 85% right in sign). Trends between faces are barely tested. No measured case had a halogen, a precursor or a large ligand, or was on Mo or a compound."], "this_network": {"fragments": 79, "steps": {"with a saddle": 132, "with no saddle on their lowest proposed path": 2, "with an estimated top": 4, "dropped, since a fragment of theirs falls apart by itself": 1}, "layers": 12}, "how_steps_are_given": "Each functional's list is the reaction energy and the barrier (electronic, in eV), and log10 of the rate constant per second at 200, 300 and 400 °C. All are for the bare face, and count from reactants that lie apart, so crowding changes them. A rate is the constant times each reactant's coverage, and a landing's is for one site at its dose's pressure. The bonds and the prefactor are rev-vdW-DF2's, and the prefactor goes with the electronic barrier at 300 °C. The lists of fastest steps rank only scissions, chosen transfers and desorption, and not additions or most other reverse steps, which may be faster.", "cycle": {"simulation": "rev-vdW-DF2's at 350 °C", "outcome": "self-limited growth", "its last cycle's balance for each Co atom, to two figures, without traces but with side reactions, which an endless supply of gas can make huge": "CoCp2(g) + 7.1e+06 O3(g) → Co(s) + 9.1 CO2(g) + 0.89 CO(g) + 4.3 H2(g) + 1.1e+07 O2(g) + 0.72 H2O(g)", "route": "One closed route along that cycle's net flows, for one unit of Co. Others run beside it, so its net reaction needn't be the balance.", "net": {"reaction": "CoCp2(g) + 20/3 O3(g) → Co(s) + 10 CO2(g) + 5 H2(g)", "electronic energy, and free energy at 200, 300 and 400 °C with each gas at 1 bar, in eV": {"rev-vdW-DF2": [-49.8, -54.58, -55.47, -56.37], "r²SCAN+rVV10": [-52.26, -57.05, -57.94, -58.84], "optB88-vdW": [-50.42, -55.2, -56.1, -56.99], "RPBE": [-50.45, -55.23, -56.13, -57.02]}, "agreement": "The functionals agree on the sign at 300 °C, where they differ by up to 2.47 eV, or 4% of its mean size.", "by_other_methods": {"about": "Enthalpy at 298 K, partly from measurement. The gases and the solid's free atoms are in each method, in Gaussians, with rev-vdW-DF2's vibrations. The atoms condense by their elements' measured enthalpies of sublimation (CRC Handbook, 2000), and a compound forms from its elements in rev-vdW-DF2. It has no spin–orbit coupling, whose lowering of a heavy atom would put deposition further downhill. No rate or simulation uses it. Against the tabulated enthalpies of 12 reductions of gaseous halides and oxides by H₂, the mean absolute error was 0.46 eV (20% of the mean size) in ωB97M-V, 0.55 (23%) in ωB97M(2) and 0.35 (15%) in CCSD(T). So ωB97M-V missed our pass mark (0.5 eV and 15%). On the 26 reactions by which the slabs' methods were checked, the mean absolute error was 0.72 eV (21% of the mean size) in ωB97M-V, 0.85 (25%) in ωB97M(2) and 0.32 (9.4%) in CCSD(T). On the 3 that burn ligands, the mean absolute error was 1.68 eV (2.7% of the mean size) in ωB97M-V, 1.68 (2.7%) in ωB97M(2) and 0.32 (2.1%) in CCSD(T) (on the 1 that gave a value). No scored case had Rh or Ir. The double hybrid ωB97M(2) can break down on Ni and Co complexes: it gives 4.0 eV for Ni(CO)4 → Ni + 4 CO, over twice CCSD(T)'s 1.9. No scored case had Co.", "enthalpy_at_25_°C_eV": {"ωB97M-V": -55.83, "ωB97M(2)": -54.28}}}, "doses": [{"dose": "CoCp2", "sum": "CoCp2(g) → Co(s) + 2 CCHCC* + 4 H2(g) + 2 C*", "steps": [{"step": "CoCp2(g) → CoCp2*", "rev-vdW-DF2": [-1.39, 0.0, 3.8, 3.7, 3.7], "r²SCAN+rVV10": [-1.31, 0.0, 3.8, 3.7, 3.7], "optB88-vdW": [-1.42, 0.0, 3.8, 3.7, 3.7], "RPBE": [-0.11, 0.0, -0.6, -0.5, -0.4]}, {"step": "CoCp2* → Co(cyclo[CCHCHCHCH])(Cp)* + H*", "rev-vdW-DF2": [-1.62, 0.27, 11.1, 11.3, 11.5], "r²SCAN+rVV10": [-1.8, 0.34, 10.3, 10.6, 10.9], "optB88-vdW": [-1.44, 0.4, 9.7, 10.2, 10.5], "RPBE": [-0.49, 0.69, 6.6, 7.6, 8.3], "bonds_at_the_saddle": "C–H 1.52 Å", "log10_prefactor": 13.7}, {"step": "Co(cyclo[CCHCHCHCH])(Cp)* → Co(Cp)* + cyclo[CCHCHCHCH]*", "rev-vdW-DF2": [0.67, 0.8, 4.9, 6.3, 7.4], "r²SCAN+rVV10": [0.78, 0.78, 5.6, 7.0, 7.9], "optB88-vdW": [0.64, 0.76, 5.3, 6.7, 7.6], "RPBE": [0.47, 0.68, 6.1, 7.4, 8.3], "bonds_at_the_saddle": "Co–C 2.89 Å", "log10_prefactor": 13.3}, {"step": "Co(Cp)* → Co* + (Cp)*", "rev-vdW-DF2": [0.11, 0.52, 7.3, 8.1, 8.6], "r²SCAN+rVV10": [0.1, 0.55, 7.0, 7.9, 8.5], "optB88-vdW": [0.24, 0.66, 5.8, 6.9, 7.6], "RPBE": [0.72, 1.23, -0.3, 1.8, 3.3], "bonds_at_the_saddle": "Co–C 2.63 Å", "log10_prefactor": 12.6}, {"step": "(Cp)* → CHCHCHCHCH*", "rev-vdW-DF2": [0.26, 0.79, 4.8, 6.2, 7.1], "r²SCAN+rVV10": [0.16, 0.94, 3.3, 4.9, 6.0], "optB88-vdW": [0.36, 0.86, 4.1, 5.6, 6.6], "RPBE": [0.47, 0.93, 3.3, 4.9, 6.1], "bonds_at_the_saddle": "C–C 2.02 Å", "log10_prefactor": 13.1}, {"step": "cyclo[CCHCHCHCH]* → CHCHCHCHC*", "rev-vdW-DF2": [-0.53, 0.38, 8.8, 9.4, 9.9], "r²SCAN+rVV10": [-0.41, 0.42, 8.3, 9.0, 9.5], "optB88-vdW": [-0.5, 0.46, 7.9, 8.7, 9.3], "RPBE": [-0.4, 0.49, 7.5, 8.4, 9.0], "bonds_at_the_saddle": "C–C 1.86 Å", "log10_prefactor": 12.7}, {"step": "CHCHCHCHCH* → CHCHCHCHC* + H*", "rev-vdW-DF2": [-0.18, 0.32, 10.5, 11.0, 11.4], "r²SCAN+rVV10": [0.11, 0.69, 6.6, 7.8, 8.6], "optB88-vdW": [-0.21, 0.32, 10.5, 11.0, 11.4], "RPBE": [-0.18, 0.37, 10.0, 10.6, 11.0], "bonds_at_the_saddle": "C–H 1.63 Å", "log10_prefactor": 13.9}, {"step": "CHCHCHCHC* → CCHCHCHC* + H*", "times": "2", "rev-vdW-DF2": [-0.33, 0.26, 11.5, 11.9, 12.1], "r²SCAN+rVV10": [-0.3, 0.42, 9.8, 10.4, 10.9], "optB88-vdW": [-0.4, 0.25, 11.6, 11.9, 12.2], "RPBE": [-0.6, 0.25, 11.6, 11.9, 12.1], "bonds_at_the_saddle": "C–H 1.60 Å", "log10_prefactor": 14.1}, {"step": "CCHCHCHC* → CCHCCHC* + H*", "times": "2", "rev-vdW-DF2": [0.49, 0.98, 3.8, 5.4, 6.5], "r²SCAN+rVV10": [0.73, 1.3, 0.4, 2.6, 4.1], "optB88-vdW": [0.69, 1.2, 1.5, 3.5, 4.8], "RPBE": [1.01, 1.53, -2.0, 0.6, 2.4], "bonds_at_the_saddle": "C–H 1.63 Å", "log10_prefactor": 14.0}, {"step": "CCHCCHC* → CCHC* + CHC*", "times": "2", "rev-vdW-DF2": [0.32, 1.21, 1.0, 3.2, 4.7], "r²SCAN+rVV10": [0.24, 1.17, 1.5, 3.6, 5.1], "optB88-vdW": [0.35, 1.25, 0.6, 2.9, 4.5], "RPBE": [0.33, 1.27, 0.4, 2.7, 4.3], "bonds_at_the_saddle": "C–C 2.08 Å", "log10_prefactor": 13.8}, {"step": "CCHC* → CHC* + C*", "times": "2", "rev-vdW-DF2": [0.11, 1.08, 2.3, 4.3, 5.6], "r²SCAN+rVV10": [0.18, 1.13, 1.8, 3.8, 5.3], "optB88-vdW": [0.13, 1.1, 2.1, 4.1, 5.5], "RPBE": [0.26, 1.2, 1.0, 3.2, 4.7], "bonds_at_the_saddle": "C–C 2.02 Å", "log10_prefactor": 13.7}, {"step": "CHC* → C2* + H*", "times": "2", "rev-vdW-DF2": [0.48, 1.22, 1.7, 3.8, 5.3], "r²SCAN+rVV10": [0.34, 1.28, 1.1, 3.3, 4.9], "optB88-vdW": [0.49, 1.25, 1.4, 3.5, 5.1], "RPBE": [0.53, 1.31, 0.8, 3.1, 4.7], "bonds_at_the_saddle": "C–H 1.69 Å", "log10_prefactor": 14.6}, {"step": "CHC* + C2* → CCHCC*", "times": "2", "rev-vdW-DF2": [-0.23, 0.95, 2.9, 4.7, 5.9], "r²SCAN+rVV10": [-0.07, 1.1, 1.3, 3.3, 4.8], "optB88-vdW": [-0.24, 0.97, 2.7, 4.5, 5.8], "RPBE": [-0.28, 0.98, 2.6, 4.4, 5.7], "bonds_at_the_saddle": "C–C 1.99 Å", "log10_prefactor": 13.0}, {"step": "2 H* → H2*, with no saddle by assumption", "times": "4", "note": "Many starts of H2* fell apart as they relaxed on the learned potential PET-MAD, so the simulation lets it split and rejoin with no saddle, beside any path that has one. DFT didn't test that.", "reaction_energy_eV": {"rev-vdW-DF2": 0.81, "r²SCAN+rVV10": 0.94, "optB88-vdW": 0.78, "RPBE": 0.78}}, {"step": "H2* → H2(g)", "times": "4", "rev-vdW-DF2": [0.29, 0.29, 11.6, 12.0, 12.3], "r²SCAN+rVV10": [0.34, 0.34, 11.0, 11.6, 11.9], "optB88-vdW": [0.22, 0.22, 12.4, 12.7, 12.9], "RPBE": [0.02, 0.02, 13.0, 13.1, 13.1], "log10_prefactor": 14.6}, {"step": "Co* → Co(s)", "reaction_energy_eV": {"rev-vdW-DF2": -1.03, "r²SCAN+rVV10": -0.95, "optB88-vdW": -0.98, "RPBE": -0.94}}]}, {"dose": "O3", "sum": "2 CCHCC* + 20/3 O3(g) + 2 C* → 10 CO2(g) + H2(g)", "steps": [{"step": "CCHCC* → CHC* + C2*", "times": "2", "rev-vdW-DF2": [0.23, 1.18, 1.1, 3.3, 4.8], "r²SCAN+rVV10": [0.07, 1.17, 1.2, 3.4, 4.9], "optB88-vdW": [0.24, 1.2, 0.9, 3.1, 4.6], "RPBE": [0.28, 1.25, 0.4, 2.7, 4.3], "bonds_at_the_saddle": "C–C 1.99 Å", "log10_prefactor": 13.7}, {"step": "O3(g) → 3 O*", "times": "20/3", "note": "No minimum was found for O3*, whose pieces stand for it.", "rev-vdW-DF2": [-9.59, 0.0, 5.1, 5.0, 5.0], "r²SCAN+rVV10": [-10.3, 0.0, 5.1, 5.0, 5.0], "optB88-vdW": [-9.73, 0.0, 5.1, 5.0, 5.0], "RPBE": [-8.24, 0.0, 5.1, 5.0, 5.0]}, {"step": "CHC* + O* → CHCO*", "times": "2", "rev-vdW-DF2": [0.42, 1.87, -6.5, -3.1, -0.6], "r²SCAN+rVV10": [0.45, 2.01, -8.1, -4.3, -1.7], "optB88-vdW": [0.45, 1.89, -6.7, -3.3, -0.8], "RPBE": [0.21, 1.84, -6.2, -2.8, -0.4], "bonds_at_the_saddle": "C–O 1.80 Å", "log10_prefactor": 13.4}, {"step": "CHCO* → CO* + CH*", "times": "2", "rev-vdW-DF2": [-0.47, 0.44, 8.9, 9.7, 10.2], "r²SCAN+rVV10": [-0.01, 0.66, 6.5, 7.7, 8.5], "optB88-vdW": [-0.53, 0.42, 9.1, 9.8, 10.3], "RPBE": [-0.51, 0.37, 9.6, 10.3, 10.7], "bonds_at_the_saddle": "C–C 1.76 Å", "log10_prefactor": 13.5}, {"step": "C2* + O* → CCO*", "times": "2", "rev-vdW-DF2": [-0.07, 1.82, -6.0, -2.6, -0.3], "r²SCAN+rVV10": [0.1, 2.09, -8.9, -5.0, -2.3], "optB88-vdW": [-0.12, 1.86, -6.3, -2.9, -0.5], "RPBE": [-0.59, 1.84, -6.2, -2.8, -0.4], "bonds_at_the_saddle": "C–O 1.77 Å", "log10_prefactor": 13.4}, {"step": "CCO* → CO* + C*", "times": "2", "rev-vdW-DF2": [-0.18, 0.66, 6.0, 7.2, 8.0], "r²SCAN+rVV10": [0.4, 1.04, 1.9, 3.8, 5.1], "optB88-vdW": [-0.12, 0.72, 5.4, 6.6, 7.5], "RPBE": [0.2, 0.88, 3.6, 5.2, 6.3], "bonds_at_the_saddle": "C–C 1.79 Å", "log10_prefactor": 12.9}, {"step": "CH* + O* → HCO*", "times": "2", "rev-vdW-DF2": [0.82, 1.47, -2.3, 0.4, 2.4], "r²SCAN+rVV10": [0.61, 1.36, -1.2, 1.3, 3.1], "optB88-vdW": [0.83, 1.5, -2.7, 0.1, 2.1], "RPBE": [0.67, 1.46, -2.2, 0.5, 2.4], "bonds_at_the_saddle": "C–O 1.78 Å", "log10_prefactor": 13.3}, {"step": "HCO* → CO* + H*", "times": "2", "rev-vdW-DF2": [-1.08, 0.18, 11.8, 12.1, 12.3], "r²SCAN+rVV10": [-1.0, 0.28, 10.7, 11.2, 11.5], "optB88-vdW": [-1.05, 0.18, 11.8, 12.0, 12.3], "RPBE": [-1.19, 0.15, 12.1, 12.3, 12.5], "bonds_at_the_saddle": "C–H 1.12 Å", "log10_prefactor": 13.6}, {"step": "C* + O* → CO*", "times": "4", "rev-vdW-DF2": [-0.54, 1.74, -5.0, -1.8, 0.5], "r²SCAN+rVV10": [-0.79, 1.6, -3.5, -0.6, 1.5], "optB88-vdW": [-0.55, 1.76, -5.2, -1.9, 0.4], "RPBE": [-0.97, 1.66, -4.1, -1.0, 1.1], "bonds_at_the_saddle": "C–O 1.80 Å", "log10_prefactor": 13.5}, {"step": "CO* + O* → CO2*", "times": "10", "rev-vdW-DF2": [1.2, 1.43, -2.2, 0.5, 2.4], "r²SCAN+rVV10": [1.07, 1.16, 0.7, 2.8, 4.4], "optB88-vdW": [1.15, 1.41, -2.0, 0.6, 2.5], "RPBE": [0.49, 1.3, -0.8, 1.6, 3.3], "bonds_at_the_saddle": "O–C 1.59 Å", "log10_prefactor": 13.0}, {"step": "CO2* → CO2(g)", "times": "10", "rev-vdW-DF2": [0.16, 0.16, 12.5, 12.6, 12.7], "r²SCAN+rVV10": [0.23, 0.23, 11.7, 12.0, 12.1], "optB88-vdW": [0.21, 0.21, 11.9, 12.1, 12.3], "RPBE": [-0.07, 0.0, 13.0, 13.1, 13.1], "log10_prefactor": 14.0}, {"step": "2 H* → H2*, with no saddle by assumption", "values": "as above"}, {"step": "H2* → H2(g)", "values": "as above"}]}]}, "competing_reactions": {"fastest_steps_of_each_reactant_and_ligand": {"CoCp2*": [{"step": "CoCp2* → Co(cyclo[CCHCHCHCH])(Cp)* + H*", "values": "as above"}, {"step": "CoCp2* + O* → Co(cyclo[CCHCHCHCH])(Cp)* + OH*", "rev-vdW-DF2": [-1.31, 0.79, 5.3, 6.5, 7.4], "r²SCAN+rVV10": [-1.68, 0.53, 8.2, 8.9, 9.4], "optB88-vdW": [-1.15, 0.9, 4.1, 5.6, 6.6], "RPBE": [-0.24, 1.11, 1.9, 3.7, 5.0], "bonds_at_the_saddle": "C–H 1.43 Å, H–O 1.30 Å", "log10_prefactor": 13.5}, {"step": "CoCp2* → CoCp2(g)", "rev-vdW-DF2": [1.39, 1.39, 3.7, 6.0, 7.7], "r²SCAN+rVV10": [1.31, 1.31, 4.5, 6.7, 8.3], "optB88-vdW": [1.42, 1.42, 3.4, 5.8, 7.4], "RPBE": [0.11, 0.11, 13.0, 13.1, 13.1], "log10_prefactor": 18.3}], "(Cp)*": [{"step": "(Cp)* → CHCHCHCHCH*", "values": "as above"}, {"step": "(Cp)* → cyclo[CCHCHCHCH]* + H*", "rev-vdW-DF2": [0.62, 1.12, 3.0, 4.9, 6.2], "r²SCAN+rVV10": [0.69, 1.36, 0.4, 2.7, 4.4], "optB88-vdW": [0.66, 1.16, 2.5, 4.5, 5.8], "RPBE": [0.69, 1.21, 2.0, 4.0, 5.5], "bonds_at_the_saddle": "C–H 1.81 Å", "log10_prefactor": 14.7}, {"step": "(Cp)* + O* → cyclo[CCHCHCHCH]* + OH*", "rev-vdW-DF2": [0.93, 1.4, -0.5, 1.8, 3.5], "r²SCAN+rVV10": [0.81, 1.21, 1.5, 3.5, 5.0], "optB88-vdW": [0.95, 1.45, -1.1, 1.4, 3.2], "RPBE": [0.93, 1.43, -0.8, 1.6, 3.3], "bonds_at_the_saddle": "C–H 1.54 Å, H–O 1.16 Å", "log10_prefactor": 14.2}]}, "the_precursor_alone": {"about": "One dose and purge of the precursor on the clean face at 400 °C, in rev-vdW-DF2's simulation.", "gases_given_off_less_taken_up_per_nm2": {"H2(g)": 6.7, "CoCp2(g)": -1.6, "C2H2(g)": 0.017}, "left_on_each_nm2": {"C*": 4.5, "CCHCC*": 3.0}, "one_of_its_routes": "CoCp2(g) → Co(s) + 2 CCHCC* + 4 H2(g) + 2 C*", "steps": [{"step": "CoCp2(g) → CoCp2*", "values": "as above"}, {"step": "CoCp2* → Co(cyclo[CCHCHCHCH])(Cp)* + H*", "values": "as above"}, {"step": "Co(cyclo[CCHCHCHCH])(Cp)* → Co(Cp)* + cyclo[CCHCHCHCH]*", "values": "as above"}, {"step": "Co(Cp)* → Co* + (Cp)*", "values": "as above"}, {"step": "(Cp)* → CHCHCHCHCH*", "values": "as above"}, {"step": "cyclo[CCHCHCHCH]* → CHCHCHCHC*", "values": "as above"}, {"step": "CHCHCHCHCH* → CHCHCHCHC* + H*", "values": "as above"}, {"step": "CHCHCHCHC* → CCHCHCHC* + H*", "times": "2", "values": "as above"}, {"step": "CCHCHCHC* → CCHCCHC* + H*", "times": "2", "values": "as above"}, {"step": "CCHCCHC* → CCHC* + CHC*", "times": "2", "values": "as above"}, {"step": "CCHC* → CHC* + C*", "times": "2", "values": "as above"}, {"step": "CHC* → C2* + H*", "times": "2", "values": "as above"}, {"step": "CHC* + C2* → CCHCC*", "times": "2", "values": "as above"}, {"step": "2 H* → H2*, with no saddle by assumption", "times": "4", "values": "as above"}, {"step": "H2* → H2(g)", "times": "4", "values": "as above"}, {"step": "Co* → Co(s)", "values": "as above"}]}, "by_thermodynamics": {"about": "Each reactant's most favourable overall reaction by itself or with the film, whatever its rate, among the calculated solids and this network's gases, by rev-vdW-DF2's free energy at 300 °C.", "CoCp2": {"reaction": "CoCp2(g) → Co(s) + 15/2 C(s) + 5/2 CH4(g)", "electronic energy, and free energy at 200, 300 and 400 °C with each gas at 1 bar, in eV": {"rev-vdW-DF2": [-4.98, -5.65, -5.78, -5.89], "r²SCAN+rVV10": [-5.1, -5.76, -5.89, -6.0], "optB88-vdW": [-5.12, -5.78, -5.91, -6.03], "RPBE": [-3.95, -4.61, -4.74, -4.86]}, "agreement": "The functionals agree on the sign at 300 °C, where they differ by up to 1.17 eV, or 21% of its mean size."}, "O3": {"reaction": "9/4 Co(s) + O3(g) → 3/4 Co3O4(s)", "electronic energy, and free energy at 200, 300 and 400 °C with each gas at 1 bar, in eV": {"rev-vdW-DF2": [-7.45, -6.3, -6.08, -5.86], "r²SCAN+rVV10": [-9.33, -8.19, -7.96, -7.74], "optB88-vdW": [-8.06, -6.91, -6.69, -6.47], "RPBE": [-6.02, -4.87, -4.65, -4.43]}, "agreement": "The functionals agree on the sign at 300 °C, where they differ by up to 3.31 eV, or 52% of its mean size."}}, "decomposition_in_the_gas": {"method": "Single points in Gaussian bases in our DFT code, on PBE0-D3(BJ) structures, for the single steps that a search with the learned potential OrbMol-v2 found likeliest. Saddles have transition-state theory's rates, and bonds that break without one a ceiling, from rejoining at every collision. The rates are for 10 Pa of the vapour in 100 Pa of N2, and are forward ones alone, so less is lost where the products rejoin. Surfaces, chains and routes of several steps aren't counted, and can be far faster. Against 5 measured rates of silanes' and aluminium alkyls' eliminations at high pressure, the rates were off by a mean factor of 18.1 in ωB97M-V, 19.8 in PBE0-D3(BJ) and 86.0 in r²SCAN-D4. As free-energy barriers, in ωB97M-V, 8 differences between them of over 0.2 eV (0.68 on average) were 29% off, and 100% had the right sign. So ωB97M-V missed our pass mark (tenfold, with differences under 50% off and 85% right in sign). No transition metal's rate was checked, nor the slowing at low pressure. These rates aren't in the simulation.", "CoCp2": {"fastest_at_400_°C": "CoCp2 → CoCp + Cp", "doubts": ["Some of these results are doubtful; see the notes after them."], "log10 of a ceiling on the calculated channels' forward rate per second at 200, 300 and 400 °C": {"ωB97M-V": [-18.3, -11.6, -6.9], "PBE0-D3(BJ)": [-18.1, -11.4, -6.7], "r²SCAN-D4": [-22.8, -15.3, -10.0], "ωB97M(2)": [-30.3, -21.5, -15.3], "CCSD(T)": [-26.1, -18.1, -12.4]}, "notes_on_the_results": {"doubts": ["ωB97M-V's energy of CoCp2 → CoCp + Cp is 71 kJ/mol below CCSD(T)'s 435 (both electronic), so the main value is unsure.", "The energy of CoCp2 → CoCp + Cp by ωB97M(2) lies 68 kJ/mol outside the other functionals' 361 to 404 (all electronic). Either side may be wrong."]}}, "O3": {"fastest_at_400_°C": "O3 → O2 + O", "log10 of a ceiling on the calculated channels' forward rate per second at 200, 300 and 400 °C": {"ωB97M-V": [0.5, 1.8, 2.7], "PBE0-D3(BJ)": [0.5, 1.8, 2.7], "r²SCAN-D4": [-1.4, 0.2, 1.4], "ωB97M(2)": [0.3, 1.6, 2.5], "CCSD(T)": [-1.6, 0.1, 1.3]}}}}, "simulated_growth": {"about": "Simulated every 25 °C. Growth is the metal's atoms a nm² in the last cycle, and counts from 0.15. It's unlimited, as in chemical vapour deposition, if it's over 30 or if a dose of the precursor by itself still deposits over a quarter as much after 200 to 1,900 s of it, on the shared steps, which lack any traps or routes that this cycle's add. That deposit may then still be changing, by tenfold or more. What one reactant deposits otherwise is named at about that share, and etching is a net loss of the metal. Such rates assume an endless supply of gas. Self-limited growth needn't be saturated, since the cycle may clear the residues that stop a reactant by itself. A window is where growth is self-limited, the metal's share of the deposit is within 9 at.% of the film's, the precursor doesn't go on depositing with its residues, and no foreign solid is named. One is named only if it's favoured at the end of every dose (in unlimited growth, of the precursor's), among the elements and the incomplete set of compounds, nearly all binary, that were calculated. The face also has to hold over one atom a nm² of each of its foreign elements, even if only in whole ligands, so a solid may be favoured within a window too. Of several, the one that gains most for each of its atoms is named, though another may be more stable. All four functionals put every checked deposition from a halide, a carbonyl or RuO4 too far uphill, by about half of its enthalpy's mean size, so a lack of growth, or etching, may be false even where they agree.", "doubt": "With O2 or O3 alone, all 12 checked published processes of Co, Cu, Ni and W gave oxides, which can't grow in these cycles, so the growth of metallic Co is probably false. With no Hubbard U, rev-vdW-DF2 forms CoO from its elements with a static energy of -1.58 eV, 32% less in size than r²SCAN+rVV10's -2.33, so it may miss an oxide. The precursor's carbon has no sink in the model's main runs, so any that stays shuts the face, and limits the growth by assumption. A lack of deposition by the precursor alone, or a window's upper end, is therefore no sign that it's stable. In the other limit, if its carbon can also become graphite with no barrier, which may be too easy, the precursor alone first goes on depositing at 200 °C in rev-vdW-DF2. Only bare C atoms and chains become graphite, so any other fragments can jam the face, and delay that by over 100 K. CoO leaves as fast as its vapour pressure in the model allows at 650 °C in RPBE. That rate is an upper bound, and the pressure can be several powers of ten off, so any etching, onset or end of growth there is unsure. Whether rev-vdW-DF2 has a window rests on which adsorbates are assumed to crowd each other.", "rev-vdW-DF2": {"outcomes": {"50 to 200 °C": "no growth of Co, with solid Co3O4 favoured", "225 to 250 °C": "self-limited growth, with solid Co3O4 favoured", "275 to 650 °C": "self-limited growth"}, "°C": [100, 150, 200, 250, 300, 350, 400], "Co in a cycle": [0, 0, 0, 1.8, 1.9, 2.1, 2.1], "Co from the precursor alone, with no sink for its carbon": [0.0098, 0, 0, 0, 0, 0, 0], "Co from the precursor alone, if its residues can form solids, and its carbon graphite, with no barrier": [0.0098, 0, 0.82, 2.5, 12, 330, 4500], "C left in broken ligands by its first dose": [10, 15, 16, 16, 16, 16, 16], "at_200_°C_where_the_cycles_give_no_growth": {"left_on_each_nm2": {"O*": 16, "CoO(Cp)*": 3.2}}}, "r²SCAN+rVV10": {"outcomes": {"50 to 200 °C": "no growth of Co, with solid Co3O4 favoured", "225 to 350 °C": "self-limited growth, with solid Co3O4 favoured", "375 to 650 °C": "self-limited growth"}, "°C": [100, 150, 200, 250, 300, 350, 400], "Co in a cycle": [0, 0, 0, 1.9, 2.0, 2.0, 2.0], "Co from the precursor alone, with no sink for its carbon": [0, 0.0078, 0, 0, 0, 0, 0], "Co from the precursor alone, if its residues can form solids, and its carbon graphite, with no barrier": [0, 0.0078, 0, 0.51, 3.3, 38, 400], "C left in broken ligands by its first dose": [9.5, 11, 16, 16, 16, 17, 17], "at_200_°C_where_the_cycles_give_no_growth": {"left_on_each_nm2": {"O*": 19, "CoO(Cp)*": 3.2}}}, "optB88-vdW": {"outcomes": {"50 to 225 °C": "no growth of Co, with solid Co3O4 favoured", "250 to 300 °C": "self-limited growth, with solid Co3O4 favoured", "325 to 650 °C": "self-limited growth"}, "°C": [100, 150, 200, 250, 300, 350, 400], "Co in a cycle": [0, 0, 0, 0.94, 1.9, 2.2, 2.2], "Co from the precursor alone, with no sink for its carbon": [0, 0, 0, 0, 0, 0, 0], "Co from the precursor alone, if its residues can form solids, and its carbon graphite, with no barrier": [0, 0, 0, 1.4, 4.7, 63, 670], "C left in broken ligands by its first dose": [11, 16, 16, 16, 16, 16, 16], "at_225_°C_where_the_cycles_give_no_growth": {"left_on_each_nm2": {"O*": 16, "CoO(Cp)*": 3.2}}}, "RPBE": {"outcomes": {"50 to 525 °C": "no growth of Co, with solid Co3O4 favoured", "550 to 650 °C": "no growth of Co"}, "°C": [100, 150, 200, 250, 300, 350, 400], "Co in a cycle": [0, 0, 0, 0, 0, 0, 0], "Co from the precursor alone, with no sink for its carbon": [0, 0, 0, 0, 0, 0, 0], "Co from the precursor alone, if its residues can form solids, and its carbon graphite, with no barrier": [0, 0, 0, 0, 0, 0, 0], "C left in broken ligands by its first dose": [0, 0, 0, 0, 0, 0, 0], "at_400_°C_where_the_cycles_give_no_growth": {"left_on_each_nm2": {"O*": 9.9}, "most_limiting_step": "Co(Cp)* → Co* + (Cp)*, in the dose and purge of CoCp2. Its barrier on the bare face is 1.23 eV. Made ten times faster both ways, it raises the growth a few cycles later from 2.4e-05 to 0.00016, the most of 42 tried that pile up no residue. Over the last 20 of 200 more cycles the mean growth is 0.00017 with that haste, and 6e-05 without. It makes a bare adatom, which real growth may not need."}}, "rev-vdW-DF2, if every adsorbate crowds every other": {"50 to 75 °C": "no growth of Co, with solid Co3O4 favoured", "100 to 275 °C": "no growth of Co, with solid C favoured", "300 to 350 °C": "no growth of Co, with solid Co3O4 favoured", "375 °C": "self-limited growth, with solid C favoured", "400 to 650 °C": "no growth of Co, with solid Co3O4 favoured"}}, "one_simulated_cycle": {"about": "Cycle 3 of rev-vdW-DF2's simulation at 350 °C, on each nm². Only the largest amounts are given.", "doses": [{"dose": "CoCp2", "gases_given_off_less_taken_up": {"H2(g)": 8.1, "CO2(g)": 3.1, "CoCp2(g)": -2.1, "CO(g)": 1.9, "H2O(g)": 1.1}, "left_after_its_purge": {"O*": 4.7, "C*": 4.1, "CCHCC*": 3.0}}, {"dose": "O3", "gases_given_off_less_taken_up": {"O2(g)": 23000000, "O3(g)": -15000000, "CO2(g)": 16, "H2(g)": 1.1, "H2O(g)": 0.44}, "left_after_its_purge": {"O*": 14}}]}, "simulated_window_up_to_400_°C": {"rev-vdW-DF2": "275 to 400 °C", "r²SCAN+rVV10": "375 to 400 °C", "optB88-vdW": "325 to 400 °C", "RPBE": "none", "agreement": "The functionals disagree on whether there is one.", "rev-vdW-DF2, if every adsorbate crowds every other": "none", "what the precursor's own deposition leaves of each window if its carbon can also become graphite with no barrier": {"rev-vdW-DF2": "none", "r²SCAN+rVV10": "none", "optB88-vdW": "none"}, "caveat": "Within rev-vdW-DF2's window, a long dose of the precursor by itself favours solid C. It might go on decomposing on that solid, which the model can't show, so a real window may end far lower.", "solids_within_a_cycle": "At 350 °C rev-vdW-DF2 favours solid C after CoCp2, by 0.90 eV an atom; and Co3O4 after O3, by 0.81 eV an atom. The model keeps such atoms on top, for another dose to remove, so a real film may be less pure, or that solid.", "self-limited growth, without the window's other conditions": {"rev-vdW-DF2": "225 to 400 °C", "r²SCAN+rVV10": "225 to 400 °C", "optB88-vdW": "250 to 400 °C", "RPBE": "none"}}}